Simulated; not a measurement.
{"formula": "YOF", "space_group": "R-3m", "property": "a dopant's or impurity's charge states, levels and formation energy", "of": {"defect": "S on O's site"}, "series": ["Guests on O's site in YOF (R-3m)", "S on O's site in different crystals"], "results": {"r²SCAN": {"method": {"name": "r²SCAN supercell at one k-point, searched from several starting structures in PBEsol, corrected for its size, and set against HSE06's band edges, with the energies of the states that are stable or nearly so from a larger supercell of 132 atoms", "program": "VASP 6.6.1 for the supercells and the alignment of the band edges, and our DFT code for the host's permittivities, gap in HSE06 and competing phases, with our own scripts for the search, the relaxations and the size correction", "known_error": "As it's run here, against 16 measured levels of s and p elements on a site (12 in Si or Ge), this method was 0.09 eV off on average, or 7% of the gap (34% at worst), where guessing mid-gap is 31% off. That passed our mark. It gave no value for 2 more. The tests of the method as it's run here weren't blind: the calculation, and our rules for which values count, were refined after results on those cases had been seen, though nothing was fitted to them. Formation energies were checked only for 8 interstitial 3d metals in Si, and were 0.43 eV (16%) from measured ones on average, and mostly too low.", "formation_energies": "They are VASP's, all lowered by 0.16 eV, which is our DFT code's difference from it on single points at a charge of 0, each with its own elements. That is because VASP's PAW files here are lighter. At a charge of −4 the shifted energy still lies about 0.12 eV above our DFT code's."}, "values": {"host_band_gap_in_HSE06_eV": 6.64, "stable_charges": [6, 4, 2, 0, -1, -2, -3, -4], "further_charges_may_be_stable": true, "transition_levels": [{"charges": "+6/+4", "above_valence_band_eV": 1.31, "below_conduction_band_eV": 5.33}, {"charges": "+4/+2", "above_valence_band_eV": 1.32, "below_conduction_band_eV": 5.32}, {"charges": "+2/0", "above_valence_band_eV": 1.86, "below_conduction_band_eV": 4.78}, {"charges": "0/-1", "above_valence_band_eV": 6.0, "below_conduction_band_eV": 0.64}, {"charges": "-1/-2", "above_valence_band_eV": 6.13, "below_conduction_band_eV": 0.5}, {"charges": "-2/-3", "above_valence_band_eV": 6.41, "below_conduction_band_eV": 0.23}, {"charges": "-3/-4", "above_valence_band_eV": 6.64, "below_conduction_band_eV": 0.0}], "formation_energy_with_fermi_level_at_valence_band_top_eV": {"+6": -6.5, "+5": -4.45, "+4": -3.88, "+3": -2.0, "+2": -1.24, "0": 2.48, "-1": 8.47, "-2": 14.61, "-3": 21.02, "-4": 27.65}, "formation_energy_with_fermi_level_in_mid_gap_eV": 2.48, "growth_for_these_energies": {"favours_the_defect": "most", "chemical_potentials_from_elements_at_0_K_eV": {"S": -4.06, "O": -6.29}, "in_equilibrium_with": ["solid Y₂O₂S from the Materials Project", "solid Y₃O₂F₅ (structure by analogy)"]}, "unpaired_electrons": {"+6": 0, "+4": 0, "+2": 0, "0": 0, "-1": 1, "-2": 0, "-3": 1, "-4": 0}}, "bader_charges": {"method": "Bader's partition of r²SCAN's density in our DFT code, on VASP's structures and spins, in units of e. They are usually much smaller than formal charges.", "by_the_cell's_charge": {"+6": {"guest": 2.63, "atom_that_it_replaces": -1.44, "nearest_neighbours": [{"element": "O", "count": 3, "mean_charge": -1.4, "in_the_perfect_crystal": -1.44}]}, "+4": {"guest": 1.07, "atom_that_it_replaces": -1.44, "nearest_neighbours": [{"element": "O", "count": 2, "mean_charge": -1.29, "in_the_perfect_crystal": -1.44}]}, "+2": {"guest": -0.18, "atom_that_it_replaces": -1.44, "nearest_neighbours": [{"element": "O", "count": 1, "mean_charge": -1.22, "in_the_perfect_crystal": -1.44}]}, "0": {"guest": -1.27, "atom_that_it_replaces": -1.44, "nearest_neighbours": [{"element": "Y", "count": 4, "mean_charge": 2.23, "in_the_perfect_crystal": 2.29}, {"element": "O", "count": 3, "mean_charge": -1.44, "in_the_perfect_crystal": -1.44}, {"element": "F", "count": 3, "mean_charge": -0.85, "in_the_perfect_crystal": -0.85}]}, "−1": {"guest": -1.29, "atom_that_it_replaces": -1.44, "nearest_neighbours": [{"element": "Y", "count": 4, "mean_charge": 2.15, "in_the_perfect_crystal": 2.29}, {"element": "O", "count": 3, "mean_charge": -1.45, "in_the_perfect_crystal": -1.44}, {"element": "F", "count": 3, "mean_charge": -0.85, "in_the_perfect_crystal": -0.85}]}, "−2": {"guest": -1.31, "atom_that_it_replaces": -1.44, "nearest_neighbours": [{"element": "Y", "count": 4, "mean_charge": 2.06, "in_the_perfect_crystal": 2.29}, {"element": "O", "count": 3, "mean_charge": -1.45, "in_the_perfect_crystal": -1.44}, {"element": "F", "count": 3, "mean_charge": -0.85, "in_the_perfect_crystal": -0.85}]}, "−3": {"guest": -1.32, "atom_that_it_replaces": -1.44, "nearest_neighbours": [{"element": "Y", "count": 4, "mean_charge": 1.98, "in_the_perfect_crystal": 2.29}, {"element": "O", "count": 3, "mean_charge": -1.46, "in_the_perfect_crystal": -1.44}, {"element": "F", "count": 3, "mean_charge": -0.85, "in_the_perfect_crystal": -0.85}]}, "−4": {"guest": -1.33, "atom_that_it_replaces": -1.44, "nearest_neighbours": [{"element": "Y", "count": 4, "mean_charge": 1.89, "in_the_perfect_crystal": 2.29}, {"element": "O", "count": 3, "mean_charge": -1.47, "in_the_perfect_crystal": -1.44}, {"element": "F", "count": 3, "mean_charge": -0.85, "in_the_perfect_crystal": -0.85}]}}}, "second_code": {"method": "Our DFT code repeated the stable states in r²SCAN as single points on VASP's structures and spins, with its own PAW files and its own energies of the elements. It then searched each for a lower electronic state, with the spin free and the atoms held. The structures, the band edges, any change in a larger supercell and any hydrogen-like estimate are taken from the first calculation, so those aren't checked.", "levels_above_valence_band": {"(+6/+4)": {"VASP_eV": 1.31, "dft_eV": 1.34, "difference_as_percent_of_the_gap": 0.4}, "(+4/+2)": {"VASP_eV": 1.32, "dft_eV": 1.34, "difference_as_percent_of_the_gap": 0.2}, "(+2/0)": {"VASP_eV": 1.86, "dft_eV": 1.87, "difference_as_percent_of_the_gap": 0.2}, "(0/−1)": {"VASP_eV": 6.0, "dft_eV": 5.98, "difference_as_percent_of_the_gap": -0.3}, "(−1/−2)": {"VASP_eV": 6.13, "dft_eV": 6.11, "difference_as_percent_of_the_gap": -0.4}, "(−2/−3)": {"VASP_eV": 6.41, "dft_eV": 6.38, "difference_as_percent_of_the_gap": -0.5}, "(−3/−4)": {"VASP_eV": 6.64, "dft_eV": 6.59, "difference_as_percent_of_the_gap": -0.7}}, "formation_energy_from_the_elements_in_mid_gap": {"VASP_eV": 4.87, "dft_eV": 4.71, "difference_as_percent": -3.3}, "search_by_charge": {"+6": "It found no state more than 0.05 eV lower.", "+4": "It found no state more than 0.05 eV lower.", "+2": "It found no state more than 0.05 eV lower.", "0": "It found no state more than 0.05 eV lower.", "−1": "It found no state more than 0.05 eV lower.", "−2": "It found no state more than 0.05 eV lower.", "−3": "It found no state more than 0.05 eV lower.", "−4": "It found no state more than 0.05 eV lower."}}, "g0w0": {"method": "Our DFT code ran G₀W₀ from r²SCAN, without spin–orbit coupling, on the host's own cell, with a k-mesh of 8×8×4, and on the defect's closed shells, with the supercell's 66 sites and one k-point. A closed shell's quasiparticle gives the level with the atoms held, and our own code corrects that for the cell's size, taking its charge as a point. VASP's energy of the relaxation that follows is added where an electron leaves, and subtracted where one arrives. A level that takes several electrons at once is the mean of its steps. These levels weren't converged in the cell's size or checked against measurements, and a d or f level can depend strongly on the functional from which G₀W₀ starts.", "host's_gap_eV": 7.62, "levels": {"(+6/+4)": {"r²SCAN's_level_as_percent_of_HSE06's_gap": 20, "G₀W₀'s_level_above_its_valence_band_eV": 1.58, "as_percent_of_its_gap": 21, "steps": [{"from_charge": 6, "to_charge": 5, "G₀W₀'s_level_with_the_atoms_held_eV": 5.32, "change_in_a_larger_supercell_eV": -0.66}, {"from_charge": 4, "to_charge": 5, "G₀W₀'s_level_with_the_atoms_held_eV": -0.65, "change_in_a_larger_supercell_eV": -0.02}]}, "(+4/+2)": {"r²SCAN's_level_as_percent_of_HSE06's_gap": 20, "G₀W₀'s_level_above_its_valence_band_eV": 1.55, "as_percent_of_its_gap": 20, "steps": [{"from_charge": 4, "to_charge": 3, "G₀W₀'s_level_with_the_atoms_held_eV": 5.27, "further_fall_to_the_orientation_as_found_eV": -0.07, "note": "That relaxation is to the final state as relaxed again from its copy nearest the initial structure. The further fall is probably an artefact of this supercell and its k-point. It enters the level as a relaxation does, since the larger supercell's change counts from the orientation as found.", "change_in_a_larger_supercell_eV": -0.14}, {"from_charge": 2, "to_charge": 3, "G₀W₀'s_level_with_the_atoms_held_eV": -0.2, "r²SCAN's_relaxation_energy_eV": 0.86, "change_in_a_larger_supercell_eV": -0.01}]}, "(+2/0)": {"r²SCAN's_level_as_percent_of_HSE06's_gap": 28, "G₀W₀'s_level_above_its_valence_band_eV": 2.23, "as_percent_of_its_gap": 29, "steps": [{"from_charge": 2, "to_charge": 1, "G₀W₀'s_level_with_the_atoms_held_eV": 5.9, "r²SCAN's_relaxation_energy_eV": 3.08, "change_in_a_larger_supercell_eV": 0.09}, {"from_charge": 0, "to_charge": 1, "G₀W₀'s_level_with_the_atoms_held_eV": 0.61, "r²SCAN's_relaxation_energy_eV": 0.92, "change_in_a_larger_supercell_eV": 0.02}]}, "(0/−1)": {"r²SCAN's_level_as_percent_of_HSE06's_gap": 90, "no_value_in_G₀W₀": "Some of the charge went to a band."}, "(−2/−3)": {"r²SCAN's_level_as_percent_of_HSE06's_gap": 97, "G₀W₀'s_level_above_its_valence_band_eV": 7.21, "as_percent_of_its_gap": 95, "steps": [{"from_charge": -2, "to_charge": -3, "G₀W₀'s_level_with_the_atoms_held_eV": 8.0, "r²SCAN's_relaxation_energy_eV": 0.79, "change_in_a_larger_supercell_eV": -0.01}]}}}}, "HSE06": {"method": {"name": "HSE06 supercell at one k-point, with the atoms relaxed from where r²SCAN left them after a search in PBEsol, and corrected for its size, with r²SCAN's changes of energy in a larger supercell of 132 atoms", "program": "Our DFT code, after the semilocal runs in VASP 6.6.1, with our own scripts for the search, the relaxations and the size correction", "known_error": "As it's run here, against 18 measured levels of s and p elements on a site (13 in Si or Ge), this method was 0.08 eV off on average, or 9% of the gap (36% at worst), and mostly too high, where guessing mid-gap is 32% off. That passed our mark. The tests of the method as it's run here weren't blind: the calculation, and our rules for which values count, were refined after results on those cases had been seen, though nothing was fitted to them."}, "values": {"host_band_gap_eV": 6.64, "stable_charges": [6, 2, 0, -1, -2, -3], "further_charges_may_be_stable": true, "transition_levels": [{"charges": "+6/+2", "above_valence_band_eV": 1.45, "below_conduction_band_eV": 5.19}, {"charges": "+2/0", "above_valence_band_eV": 2.01, "below_conduction_band_eV": 4.63}, {"charges": "0/-1", "above_valence_band_eV": 6.05, "below_conduction_band_eV": 0.59}, {"charges": "-1/-2", "above_valence_band_eV": 6.18, "below_conduction_band_eV": 0.46}, {"charges": "-2/-3", "above_valence_band_eV": 6.45, "below_conduction_band_eV": 0.19}], "capture_of_a_carrier": {"charge_before": -1, "captures": "hole", "zero_phonon_line_eV": 6.05, "relaxation_energy_eV": 1.08, "mean_phonon_energy_meV": 59, "huang_rhys_factor": 18.3, "classical_barrier_to_nonradiative_capture_eV": 5.74, "emission_peak_if_radiative_eV": 4.97, "emission_width_at_300_K_eV": 0.66}}}, "DD-RSH-CAM": {"method": {"name": "DD-RSH-CAM supercell at one k-point, with the atoms relaxed from where r²SCAN left them after a search in PBEsol, and corrected for its size, with r²SCAN's changes of energy in a larger supercell of 132 atoms", "program": "Our DFT code, after the semilocal runs in VASP 6.6.1, with our own scripts for the search, the relaxations and the size correction", "known_error": "As it's run here, against 16 measured levels of s and p elements on a site (13 in Si or Ge), this method was 0.10 eV off on average, or 10% of the gap (42% at worst), and mostly too high, where guessing mid-gap is 31% off. That passed our mark. It gave no value for 2 more. The tests of the method as it's run here weren't blind: the calculation, and our rules for which values count, were refined after results on those cases had been seen, though nothing was fitted to them."}, "values": {"host_band_gap_eV": 8.52, "stable_charges": [6, 2, 0, -1, -2, -3, -4], "further_charges_may_be_stable": true, "transition_levels": [{"charges": "+6/+2", "above_valence_band_eV": 2.72, "below_conduction_band_eV": 5.8}, {"charges": "+2/0", "above_valence_band_eV": 3.24, "below_conduction_band_eV": 5.28}, {"charges": "0/-1", "above_valence_band_eV": 7.32, "below_conduction_band_eV": 1.21}, {"charges": "-1/-2", "above_valence_band_eV": 7.47, "below_conduction_band_eV": 1.05}, {"charges": "-2/-3", "above_valence_band_eV": 7.72, "below_conduction_band_eV": 0.8}, {"charges": "-3/-4", "above_valence_band_eV": 7.96, "below_conduction_band_eV": 0.57}], "capture_of_a_carrier": {"charge_before": -1, "captures": "hole", "zero_phonon_line_eV": 7.32, "relaxation_energy_eV": 1.22, "mean_phonon_energy_meV": 60, "huang_rhys_factor": 20.2, "classical_barrier_to_nonradiative_capture_eV": 7.65, "emission_peak_if_radiative_eV": 6.1, "emission_width_at_300_K_eV": 0.7}}}}, "formation_energy_from_the_elements_in_mid_gap": {"about": "The guest comes from its element at 0 K, and any atom that it replaces returns to its own, so no compound limits their chemical potentials. The Fermi level is in the middle of HSE06's gap, and each method has its own lowest charge there. The elements have r²SCAN's structures and magnetic orders in each method, but for weak moments and moves worth under 0.05 eV, and any change that r²SCAN found in a larger supercell is added in each. Unless it's noted otherwise, the r²SCAN and rev-vdW-DF2 values are VASP's, shifted by our DFT code's difference from it on single points in r²SCAN. The HSE06 value comes from the same code and supercells as its levels, with no dispersion forces. The rev-vdW-DF2 value comes from single points in VASP on r²SCAN's structures and spins, at each charge within 0.5 eV of the lowest in r²SCAN. HSE06's and rev-vdW-DF2's formation energies haven't been checked against measurements.", "r²SCAN": {"program": "VASP, shifted towards our DFT code", "charge": 0, "energy_eV": 4.71}, "HSE06": {"program": "our DFT code", "charge": 0, "energy_eV": 4.49, "by_charge_with_fermi_level_at_valence_band_top_eV": {"+6": -5.32, "+2": 0.47, "0": 4.49, "−1": 10.54, "−2": 16.72, "−3": 23.17}}, "rev-vdW-DF2": {"program": "VASP, shifted towards our DFT code", "charge": 0, "energy_eV": 4.72}, "agreement": {"on_the_sign": "they agree", "spread_eV": 0.23, "spread_as_percent_of_the_mean_size": 5}}, "explaining_quantities": {"about": "These are for the first supercell, and the charges that came out stable, except those whose energy is only an estimate. Each functional relaxes from the last one's structure, and stops once it's predicted to gain under 8 meV more (16 in r²SCAN, after its first step), so distances may be a few hundredths of an Å off its own minimum, or still the last one's. One k-point can split bonds that should be equal, by as much as 6% for a soft centre in a narrow gap, and so a splitting of that size doesn't show a real distortion. A guest's move off its site may be false too. Orbitals are Kohn–Sham ones at the supercell's one k-point, which misses the band edges, and count from that functional's own valence-band top with no correction for the cell's charge, so they aren't transition levels. The nearest atoms needn't all be bonded.", "host_band_edges_on_r²SCAN's_structure_with_the_mean_potentials_aligned": {"r²SCAN": {"valence_band_top_eV": 0.0, "conduction_band_bottom_eV": 5.5}, "HSE06": {"valence_band_top_eV": -0.74, "conduction_band_bottom_eV": 5.89}}, "host_static_permittivity_in_r²SCAN_principal_values": [11.8, 12.6, 12.6], "r²SCAN": {"moments_and_shares": "within VASP's atomic spheres", "nearest_atoms_of_the_replaced_atom_Å": {"Y": [2.26, 2.26, 2.26, 2.27], "F": [2.72, 2.72, 2.72], "O": [2.78, 2.78, 2.78]}, "by_charge": {"+6": {"nearest_atoms_Å": {"O": [1.55, 3.04, 3.07], "Y": [2.59, 2.63, 3.32], "F": [2.82, 2.96]}, "largest_move_of_a_host_atom_Å": 1.84, "the_cell's_moment_μB": 0, "highest_filled_orbital": {"eV": -0.03, "percent_on_the_guest": 0}, "lowest_empty_orbital": {"eV": 4.76, "percent_on_the_guest": 19}}, "+4": {"nearest_atoms_Å": {"O": [1.62, 2.98], "Y": [2.52, 2.64, 2.84, 2.93], "F": [2.77, 2.81, 2.88]}, "guest_off_its_site_Å": 0.64, "largest_move_of_a_host_atom_Å": 0.98, "the_cell's_moment_μB": 0, "highest_filled_orbital": {"eV": 0.6, "percent_on_the_guest": 33}, "lowest_empty_orbital": {"eV": 4.11, "percent_on_the_guest": 26}}, "+2": {"nearest_atoms_Å": {"O": [1.69, 2.95, 2.96], "Y": [2.57, 2.58, 2.59, 2.76], "F": [2.76, 2.79, 2.83]}, "guest_off_its_site_Å": 0.21, "largest_move_of_a_host_atom_Å": 1.23, "the_cell's_moment_μB": 0, "highest_filled_orbital": {"eV": 0.47, "percent_on_the_guest": 36}, "lowest_empty_orbital": {"eV": 4.21, "percent_on_the_guest": 27}}, "0": {"no_atom_moved_in_this_functional": true, "nearest_atoms_Å": {"Y": [2.5, 2.5, 2.51, 2.63], "F": [2.78, 2.78, 2.8], "O": [2.98, 3.01, 3.01]}, "guest_off_its_site_Å": 0.31, "largest_move_of_a_host_atom_Å": 0.31, "the_cell's_moment_μB": 0, "highest_filled_orbital": {"eV": 0.57, "percent_on_the_guest": 43}, "lowest_empty_orbital": {"eV": 5.42, "percent_on_the_guest": 0}}, "-1": {"nearest_atoms_Å": {"Y": [2.5, 2.52, 2.54, 2.64], "F": [2.78, 2.78, 2.83], "O": [2.95, 3.0, 3.04]}, "guest_off_its_site_Å": 0.32, "largest_move_of_a_host_atom_Å": 0.41, "the_cell's_moment_μB": 1, "moment_on_the_guest_μB": 0.0, "highest_filled_orbital": {"eV": 4.37, "percent_on_the_guest": 0}, "lowest_empty_orbital": {"eV": 5.27, "percent_on_the_guest": 0}}, "-2": {"nearest_atoms_Å": {"Y": [2.51, 2.52, 2.55, 2.65], "F": [2.78, 2.79, 2.84], "O": [2.93, 3.02, 3.06]}, "guest_off_its_site_Å": 0.35, "largest_move_of_a_host_atom_Å": 0.49, "the_cell's_moment_μB": 0, "highest_filled_orbital": {"eV": 4.4, "percent_on_the_guest": 0}, "lowest_empty_orbital": {"eV": 5.51, "percent_on_the_guest": 0}}, "-3": {"nearest_atoms_Å": {"Y": [2.53, 2.55, 2.56, 2.67], "F": [2.78, 2.82, 2.85], "O": [2.96, 3.01, 3.04]}, "guest_off_its_site_Å": 0.37, "largest_move_of_a_host_atom_Å": 0.46, "the_cell's_moment_μB": 1, "moment_on_the_guest_μB": 0.0, "highest_filled_orbital": {"eV": 4.44, "percent_on_the_guest": 0}, "lowest_empty_orbital": {"eV": 5.29, "percent_on_the_guest": 0}}, "-4": {"nearest_atoms_Å": {"Y": [2.52, 2.57, 2.58, 2.66], "F": [2.76, 2.82, 2.83], "O": [2.94, 2.96, 3.07]}, "guest_off_its_site_Å": 0.32, "largest_move_of_a_host_atom_Å": 0.44, "the_cell's_moment_μB": 0, "highest_filled_orbital": {"eV": 4.44, "percent_on_the_guest": 1}, "lowest_empty_orbital": {"eV": 5.72, "percent_on_the_guest": 1}}}}, "HSE06": {"moments_and_shares": "Hirshfeld's and Voronoi's, in our DFT code", "nearest_atoms_of_the_replaced_atom_Å": {"Y": [2.26, 2.26, 2.26, 2.26], "F": [2.72, 2.72, 2.72], "O": [2.78, 2.78, 2.78]}, "by_charge": {"+6": {"nearest_atoms_Å": {"O": [1.53, 3.05, 3.07], "Y": [2.58, 2.62], "F": [2.82, 2.98, 3.31]}, "guest_off_its_site_Å": 1.11, "largest_move_of_a_host_atom_Å": 1.83, "the_cell's_moment_μB": 0, "highest_filled_orbital": {"eV": -0.05, "percent_on_the_guest": 0}, "lowest_empty_orbital": {"eV": 6.05, "percent_on_the_guest": 30}}, "+2": {"nearest_atoms_Å": {"O": [1.68, 2.95, 2.96], "Y": [2.57, 2.58, 2.59, 2.76], "F": [2.76, 2.79, 2.83]}, "guest_off_its_site_Å": 0.22, "largest_move_of_a_host_atom_Å": 1.23, "the_cell's_moment_μB": 0, "highest_filled_orbital": {"eV": 0.64, "percent_on_the_guest": 48}, "lowest_empty_orbital": {"eV": 5.59, "percent_on_the_guest": 36}}, "0": {"nearest_atoms_Å": {"Y": [2.5, 2.51, 2.51, 2.61], "F": [2.79, 2.79, 2.82], "O": [2.96, 2.98, 3.0]}, "guest_off_its_site_Å": 0.3, "largest_move_of_a_host_atom_Å": 0.31, "the_cell's_moment_μB": 0, "highest_filled_orbital": {"eV": 0.81, "percent_on_the_guest": 56}, "lowest_empty_orbital": {"eV": 6.56, "percent_on_the_guest": 4}}, "-1": {"nearest_atoms_Å": {"Y": [2.51, 2.51, 2.53, 2.64], "F": [2.78, 2.79, 2.84], "O": [2.95, 2.98, 3.04]}, "guest_off_its_site_Å": 0.33, "largest_move_of_a_host_atom_Å": 0.4, "the_cell's_moment_μB": 1, "moment_on_the_guest_μB": 0.01, "highest_filled_orbital": {"eV": 5.01, "percent_on_the_guest": 1}, "lowest_empty_orbital": {"eV": 6.42, "percent_on_the_guest": 3}}, "-2": {"nearest_atoms_Å": {"Y": [2.51, 2.52, 2.54, 2.65], "F": [2.79, 2.8, 2.85], "O": [2.92, 3.0, 3.05]}, "guest_off_its_site_Å": 0.35, "largest_move_of_a_host_atom_Å": 0.47, "the_cell's_moment_μB": 0, "highest_filled_orbital": {"eV": 5.0, "percent_on_the_guest": 1}, "lowest_empty_orbital": {"eV": 6.64, "percent_on_the_guest": 4}}, "-3": {"nearest_atoms_Å": {"Y": [2.53, 2.55, 2.56, 2.66], "F": [2.78, 2.82, 2.86], "O": [2.95, 3.0, 3.03]}, "guest_off_its_site_Å": 0.38, "largest_move_of_a_host_atom_Å": 0.46, "the_cell's_moment_μB": 1, "moment_on_the_guest_μB": 0.01, "highest_filled_orbital": {"eV": 5.02, "percent_on_the_guest": 1}, "lowest_empty_orbital": {"eV": 6.43, "percent_on_the_guest": 2}}}}, "DD-RSH-CAM": {"moments_and_shares": "Hirshfeld's and Voronoi's, in our DFT code", "nearest_atoms_of_the_replaced_atom_Å": {"Y": [2.26, 2.26, 2.26, 2.26], "F": [2.72, 2.72, 2.72], "O": [2.77, 2.77, 2.77]}, "by_charge": {"+6": {"nearest_atoms_Å": {"O": [3.06, 3.08], "Y": [2.59, 2.62], "F": [2.84, 3.0, 3.31]}, "guest_off_its_site_Å": 1.11, "largest_move_of_a_host_atom_Å": 1.86, "the_cell's_moment_μB": 0, "highest_filled_orbital": {"eV": -0.08, "percent_on_the_guest": 0}, "lowest_empty_orbital": {"eV": 8.08, "percent_on_the_guest": 26}}, "+2": {"nearest_atoms_Å": {"O": [1.65, 2.97, 2.98], "Y": [2.59, 2.6, 2.6, 2.78], "F": [2.78, 2.81, 2.86]}, "guest_off_its_site_Å": 0.25, "largest_move_of_a_host_atom_Å": 1.28, "the_cell's_moment_μB": 0, "highest_filled_orbital": {"eV": 0.89, "percent_on_the_guest": 53}, "lowest_empty_orbital": {"eV": 7.66, "percent_on_the_guest": 33}}, "0": {"nearest_atoms_Å": {"Y": [2.51, 2.51, 2.52, 2.63], "F": [2.81, 2.81, 2.84], "O": [2.97, 3.0, 3.02]}, "guest_off_its_site_Å": 0.3, "largest_move_of_a_host_atom_Å": 0.31, "the_cell's_moment_μB": 0, "highest_filled_orbital": {"eV": 1.02, "percent_on_the_guest": 61}, "lowest_empty_orbital": {"eV": 8.42, "percent_on_the_guest": 4}}, "-1": {"nearest_atoms_Å": {"Y": [2.51, 2.53, 2.54, 2.65], "F": [2.81, 2.81, 2.87], "O": [2.96, 3.0, 3.05]}, "guest_off_its_site_Å": 0.34, "largest_move_of_a_host_atom_Å": 0.42, "the_cell's_moment_μB": 1, "moment_on_the_guest_μB": 0.01, "highest_filled_orbital": {"eV": 5.6, "percent_on_the_guest": 1}, "lowest_empty_orbital": {"eV": 8.26, "percent_on_the_guest": 3}}, "-2": {"nearest_atoms_Å": {"Y": [2.53, 2.53, 2.55, 2.67], "F": [2.81, 2.82, 2.87], "O": [2.93, 3.01, 3.07]}, "guest_off_its_site_Å": 0.36, "largest_move_of_a_host_atom_Å": 0.49, "the_cell's_moment_μB": 0, "highest_filled_orbital": {"eV": 5.67, "percent_on_the_guest": 1}, "lowest_empty_orbital": {"eV": 8.51, "percent_on_the_guest": 4}}, "-3": {"nearest_atoms_Å": {"Y": [2.54, 2.56, 2.56, 2.69], "F": [2.81, 2.85, 2.88], "O": [2.96, 3.02, 3.04]}, "guest_off_its_site_Å": 0.39, "largest_move_of_a_host_atom_Å": 0.47, "the_cell's_moment_μB": 1, "moment_on_the_guest_μB": 0.01, "highest_filled_orbital": {"eV": 5.71, "percent_on_the_guest": 1}, "lowest_empty_orbital": {"eV": 8.28, "percent_on_the_guest": 2}}, "-4": {"nearest_atoms_Å": {"Y": [2.53, 2.58, 2.59, 2.68], "F": [2.8, 2.85, 2.87], "O": [2.94, 2.97, 3.08]}, "guest_off_its_site_Å": 0.34, "largest_move_of_a_host_atom_Å": 0.45, "the_cell's_moment_μB": 0, "highest_filled_orbital": {"eV": 5.71, "percent_on_the_guest": 1}, "lowest_empty_orbital": {"eV": 8.7, "percent_on_the_guest": 5}}}}}, "structure": {"host": {"relaxed_in": "r²SCAN", "relaxed_by": "our DFT code", "cell": {"a": 3.796, "c": 18.899}, "sites": [["Y", "6c", 0, 0, 0.2415], ["O", "6c", 0, 0, 0.1213], ["F", "6c", 0, 0, 0.3695]], "starting_structure": "a measured one from the Crystallography Open Database"}, "defect_in_r²SCAN": {"supercell_vectors_Å": [[7.592, -6.575, 0.0], [-7.592, -2.192, 6.3], [-1.898, -7.671, -6.3]], "the_16_nearest_atoms_from_the_guest_by_charge_Å": {"+6": [["O", 1.28, 0.78, 0.24], ["O", 0.43, -1.42, 0.33], ["O", -0.85, 0.43, 1.21], ["Y", -1.61, 0.87, -1.83], ["Y", 1.11, -0.33, 2.37], ["F", -0.94, -1.38, -2.27], ["F", 0.69, 1.69, -2.34], ["O", -2.95, -0.36, -0.64], ["O", -1.32, 2.68, -0.71], ["Y", 0.77, -2.86, -1.49], ["F", -0.63, -1.73, 2.76], ["Y", 2.85, 0.8, -1.5], ["F", 0.79, 1.8, 2.79], ["Y", -1.06, 2.87, 1.63], ["Y", -3.04, -0.51, 1.6], ["F", 2.42, -1.41, -2.14]], "+4": [["O", 1.32, 0.53, 0.74], ["O", -1.25, 0.5, 0.91], ["Y", 0.25, -0.73, 2.39], ["Y", -2.03, 0.94, -1.41], ["F", -1.5, -1.32, -1.92], ["F", 0.25, 1.79, -2.15], ["Y", 2.34, 0.94, -1.31], ["F", 1.84, -1.27, -1.81], ["Y", 0.22, -2.75, -0.99], ["O", 0.27, -2.64, 1.36], ["F", 0.22, 1.63, 2.88], ["O", -1.79, 2.9, -0.53], ["O", -3.56, -0.29, -0.47], ["O", 2.16, 2.94, -0.47], ["F", -1.73, -1.45, 2.93], ["Y", -1.62, 2.94, 1.79]], "+2": [["O", 0.01, -1.23, 1.16], ["Y", -2.16, 1.33, -0.36], ["Y", 2.19, 1.3, -0.4], ["Y", 0.0, -2.51, -0.65], ["F", 0.0, 2.35, -1.44], ["Y", 0.02, 0.29, 2.75], ["F", 1.96, -1.31, -1.48], ["F", -1.95, -1.4, -1.51], ["O", 1.92, 1.16, 1.92], ["O", -1.91, 1.18, 1.94], ["F", -1.94, 1.04, -2.65], ["F", 1.95, 1.06, -2.68], ["F", 0.02, -2.25, -2.87], ["O", -1.8, -3.35, 0.33], ["O", -3.82, 0.01, 0.17], ["O", 1.79, -3.37, 0.32]], "0": [["Y", -2.14, 1.26, -0.28], ["Y", -0.02, -2.49, -0.29], ["Y", 2.15, 1.26, -0.29], ["Y", 0.0, -0.01, 2.63], ["F", 0.01, 2.41, -1.39], ["F", 2.06, -1.23, -1.4], ["F", -2.04, -1.32, -1.4], ["O", -0.01, -2.21, 1.99], ["O", 1.93, 1.12, 2.01], ["O", -1.94, 1.12, 2.01], ["F", -1.93, 1.06, -2.6], ["F", 1.96, 1.09, -2.62], ["F", 0.02, -2.27, -2.65], ["O", -3.84, -0.01, 0.29], ["O", 3.86, 0.03, 0.3], ["O", -1.94, 3.35, 0.31]], "-1": [["Y", -2.17, 1.21, -0.28], ["Y", -0.07, -2.5, -0.29], ["Y", 2.18, 1.28, -0.2], ["Y", -0.07, -0.04, 2.63], ["F", -0.12, 2.4, -1.39], ["F", 2.0, -1.31, -1.41], ["F", -2.09, -1.33, -1.38], ["O", 1.81, 1.05, 2.08], ["O", -0.06, -2.24, 1.99], ["O", -2.0, 1.08, 2.02], ["F", 1.9, 1.08, -2.58], ["F", -1.98, 1.03, -2.61], ["F", -0.05, -2.3, -2.64], ["O", 3.82, -0.1, 0.29], ["O", 1.82, 3.39, 0.28], ["O", -2.0, 3.3, 0.33]], "-2": [["Y", -2.2, 1.17, -0.29], ["Y", -0.09, -2.5, -0.28], ["Y", 2.2, 1.29, -0.13], ["Y", -0.12, -0.07, 2.65], ["F", 1.92, -1.44, -1.41], ["F", -0.25, 2.4, -1.4], ["F", -2.14, -1.3, -1.35], ["O", 1.73, 1.0, 2.14], ["O", -0.09, -2.26, 2.0], ["O", -2.04, 1.05, 2.02], ["F", 1.87, 1.06, -2.53], ["F", -2.03, 1.02, -2.61], ["F", -0.13, -2.33, -2.63], ["O", 3.77, -0.17, 0.26], ["O", 1.73, 3.39, 0.27], ["O", -2.06, 3.26, 0.34]], "-3": [["Y", -0.08, -2.51, -0.27], ["Y", -2.24, 1.21, -0.18], ["Y", 2.24, 1.23, -0.12], ["Y", -0.06, -0.12, 2.67], ["F", -0.19, 2.39, -1.39], ["F", 1.96, -1.48, -1.38], ["F", -2.07, -1.42, -1.35], ["O", 1.79, 0.96, 2.15], ["O", -1.92, 0.99, 2.1], ["O", -0.06, -2.29, 2.01], ["F", 1.92, 1.0, -2.5], ["F", -2.0, 0.96, -2.55], ["F", -0.06, -2.37, -2.63], ["O", 1.79, 3.34, 0.29], ["O", 3.81, -0.22, 0.28], ["O", -1.94, 3.31, 0.35]], "-4": [["Y", -2.17, 1.24, -0.3], ["Y", 2.18, 1.36, -0.15], ["Y", -0.08, -2.57, -0.17], ["Y", -0.11, 0.05, 2.66], ["F", 2.02, -1.23, -1.43], ["F", -0.17, 2.45, -1.39], ["F", -2.18, -1.18, -1.37], ["O", -0.08, -2.07, 2.09], ["O", 1.74, 1.11, 2.13], ["O", -2.01, 1.16, 2.01], ["F", 1.9, 1.15, -2.54], ["F", -0.09, -2.24, -2.58], ["F", -1.98, 1.08, -2.61], ["O", 3.8, -0.05, 0.27], ["O", 1.96, -3.29, 0.27], ["O", 1.75, 3.47, 0.26]]}}}, "notes": {"on all the methods": ["Charges from +6 to −4 were calculated, in a supercell of 66 atoms whose images lie 10.0 Å apart. There, at one mean-value k-point, away from Γ, VASP relaxed 144 defect structures with PBEsol, and then, with r²SCAN, the best at each charge that the defect held. A relaxation stops, often at its first step in the second functional, once it is predicted to gain under 4 meV more in the first or 8 meV in the second (16 after its first step), and that gain is counted. One that runs out of steps may have up to 50 meV left. The size correction (after Kumagai and Oba) uses a static permittivity of 11.8 to 12.6 by axis. Of the structures in PBEsol, 76 began from random distortions, at charges of +6, +4, +2, +1, 0, −1, −2, −3 and −4, and one of these came to no usable end. Where PBEsol left other forms near the best there, the lowest few were relaxed in r²SCAN too. Last, 16 in PBEsol began from the best structure of a nearby charge. That stage, with its finds carried to nearby charges, lowered the first supercell's own state by 0.09 eV at +4. Since the first supercell's size can decide between close structures, one more of them, at a charge of +2, was relaxed in r²SCAN in a larger one too. No clearly lower state came of that.", "No charge more positive than +6 was calculated, though it may reach one, so a level may be missing, and the formation energy too high.", "An electron that might trap itself beside it wasn't sought.", "Only the nearest neighbours are listed, so longer bonds may be left out.", "Every value leaves out spin–orbit coupling, which in r²SCAN hardly changes the host's gap.", "The host was relaxed with its symmetry kept. On a coarser k-mesh that both codes took, VASP's gap with the supercell's PAW files differs from our DFT code's in HSE06 by −0.002 eV (+0.0%), and in DD-RSH-CAM by +0.013 eV (+0.2%).", "DD-RSH-CAM's share of exact exchange comes from the electronic permittivity in r²SCAN, and wasn't made self-consistent. Fitted to the screening in the random-phase approximation on r²SCAN's bands, its inverse range is 1.47 Å⁻¹.", "The search can still miss a lower structure. In 91 settled defects of a random sample, twelve further random starting structures at each charge that they held lowered the least energy at some Fermi level by over 0.1 eV in 11, in r²SCAN's first supercell. The median of those falls was 0.4 eV (17% of the gap), and the largest 1.9 eV. Counting unstable charges too, 27 of 424 states fell by over 0.1 eV. This record's values include no such further random structures.", "At a charge of +4, the stage with random starts replaced the search's earlier state, for a gain of under 0.5 eV. That earlier state didn't go on to any larger supercell or hybrid, where it could be the lower. ", "To scale any error here, 0.1 eV is 1.5% of this crystal's gap in HSE06. The tests and other runs of ours that the methods' notes cite mostly used earlier builds of the programs."], "on r²SCAN": ["Aligned by the mean electrostatic potential, HSE06's valence-band top lies 0.74 eV below r²SCAN's, and its conduction-band bottom 0.39 eV above r²SCAN's, whose gap is 5.50 eV with the supercell's settings. Unless it is said below, a deep level stays put while those edges move, so its depth changes by that edge's shift.", "With r²SCAN, VASP also relaxed the states that are stable or nearly so in a larger supercell, of 132 atoms whose images lie 12.8 Å apart, and corrected them likewise. That changed their energies by +0.67 eV at +6, 0.00 eV at +5, −0.01 eV at +4, −0.15 eV at +3, −0.16 eV at +2, −0.07 eV at +1, −0.08 eV at +1 with the hole trapped, −0.05 eV at 0, 0.00 eV at −1, +0.12 eV at −2, +0.12 eV at −3 and +0.33 eV at −4. The results include those changes, while the structures and the relaxation that follows a capture are the first cell's. Any other charge takes the change of the nearest one that was repeated without a trapped carrier. A still larger cell might move (+6/+4), (−1/−2) and (−3/−4) by up to as much again, either way.", "The level (+6/+4) takes more than one electron at once (negative U), and there the charge +5 lies 0.74 eV higher. The level (+4/+2) takes more than one electron at once (negative U), and there the charge +3 lies 0.56 eV higher. The level (+2/0) takes more than one electron at once (negative U), and there the charge +1 lies 0.18 eV higher with its hole self-trapped (and its self-interaction taken out).", "At a charge of 0, it has 4 Y at 2.50 to 2.63 Å, 3 F at 2.79 Å and 3 O at 2.98 to 3.01 Å, where O had 4 Y at 2.26 Å, 3 F at 2.72 Å and 3 O at 2.78 Å, and lies 0.3 Å off the site. At a charge of −1, with one unpaired electron, it has 4 Y at 2.50 to 2.64 Å, 3 F at 2.78 to 2.83 Å and 3 O at 2.95 to 3.04 Å, where O had 4 Y at 2.26 Å, 3 F at 2.72 Å and 3 O at 2.78 Å, and lies 0.3 Å off the site. At a charge of +2, it has 1 O at 1.69 Å and 3 F at 2.76 to 2.83 Å, where O had 4 Y at 2.26 Å and 3 F at 2.72 Å (of which 4 Y are now 2.57 to 2.76 Å away), and one O atom has moved 1.2 Å towards the defect's site. At a charge of −2, it has 4 Y at 2.51 to 2.65 Å, 3 F at 2.78 to 2.84 Å and 3 O at 2.93 to 3.06 Å, where O had 4 Y at 2.26 Å, 3 F at 2.72 Å and 3 O at 2.78 Å, and lies 0.3 Å off the site. At a charge of −3, with one unpaired electron and 44% of the atoms' spin on three Y, it has 4 Y at 2.53 to 2.67 Å, 3 F at 2.78 to 2.85 Å and 3 O at 2.96 to 3.04 Å, where O had 4 Y at 2.26 Å, 3 F at 2.72 Å and 3 O at 2.78 Å, and lies 0.4 Å off the site.", "The following capture's numbers are only for information, and aren't settled, since one of its two states is never stable. At a charge of +1 the defect can capture an electron from the conduction-band bottom, which frees 4.96 eV. The atoms then move, by 3.2 amu^½ Å in mass-weighted distance, and give 1.36 eV to phonons, so the emission peaks at 3.59 eV. Of that relaxation, 0.45 eV is the correction for the cell's size, mostly for the ions' polarisation beyond it. The motion and its forces are only those within the cell. By the forces that set off that motion, the phonons' mean energy is 47 meV, and so the Huang–Rhys factor is 29. That makes the band 0.60 eV wide at half its height in the cold, and 0.70 eV at 300 K. The two states' parabolas cross 2.4 eV up, which is the classical barrier to capture without light. Any error in HSE06's gap passes into these energies. This capture is at the level (+1/0), 1.68 eV above the valence-band top and 4.96 eV below the conduction-band bottom. That isn't among the levels above, since the state at a charge of +1 misses being stable by 0.18 eV where it comes nearest. In that state the hole traps itself. 38% of its orbital is on one S, with 32% on one O nearby. The S's 4 bonds to Y, of 2.50 to 2.63 Å, lengthen by between 0.00 and 0.08 Å. The S moves 0.22 Å relative to those neighbours.", "That near the conduction-band bottom, and at so high a charge, (−2/−3) and (−3/−4) may not lie in the gap at all, given the error of the correction for the cell's size. At a charge of +6 the correction for the cell's size is 5.8 eV. It takes the charge as a point, and hasn't been tested here at so high a charge, so what rests on that state is less sure than usual.", "With the Fermi level at the valence-band top, the formation energy is 0.80 eV at a charge of +1. By these runs that charge is never stable.", "F₂ and O₂ are taken as no richer than at 1000 K and 1 bar, and all else is at 0 K. With the Fermi level less than 1.08 eV above the valence-band top its energy is below zero, so it would form until it had pushed the Fermi level back.", "The size correction reaches 5.8 eV in the first supercell, so the energy at a charge of +6, +5, +4 and +3 is less sure. The level (−2/−3) lies inside r²SCAN's own conduction band, and would leave the gap if it moved with that edge to HSE06's. The level (−3/−4) lies inside r²SCAN's own conduction band, and would leave the gap if it moved with that edge to HSE06's. By this method, the last electron at a charge of −1, −2, −3 and −4 is bound hardly more deeply, if at all, than one that traps itself in the perfect crystal, which gains perhaps 0.66 eV with its self-interaction avoided. So it may belong or pass to the host, and those charges may not be stable. The charges −1 and −3 are stable by 0.11 eV at most, which is within this method's error, so they may not all be stable. Its structure at a charge of +6, +4 and −4 isn't described here, and may differ by bonds that are broken or made. HSE06 often makes so wide a gap too narrow, by a few tenths of an eV or, in the widest, by over 2 eV, so levels may lie further from one edge or both than is given, and one just inside the true gap may be missed. The edges' error also passes into the formation energies of charged states, and of those with a shallow or localised carrier.", "The chemical potentials rest on energies at 0 K in r²SCAN, by our DFT code, of the elements, the host and any competing phases, each relaxed within its symmetry and searched for lower magnetic states in small cells. Those phases were picked from lists of known and predicted crystals by earlier calculations and learned potentials' estimates, so one may have been missed. Unmeasured cells that seem to be only the host with a little of the guest weren't counted.", "The formation energy depends only on the difference between the two chemical potentials, and other pairs may give the same.", "The potentials depend on a compound of which our lists have no measured structure. If it isn't really so stable, the defect would usually cost less.", "Between the charges 0 and −1 this S's Bader charge changes by only 0.02 e, so the carriers that make that difference probably lie mostly on the host's atoms.", "Between the charges −1 and −2 this S's Bader charge changes by only 0.02 e, so the carriers that make that difference probably lie mostly on the host's atoms.", "Between the charges −2 and −3 this S's Bader charge changes by only 0.01 e, so the carriers that make that difference probably lie mostly on the host's atoms.", "Between the charges −3 and −4 this S's Bader charge changes by only 0.01 e, so the carriers that make that difference probably lie mostly on the host's atoms."], "on HSE06": ["Our DFT code then relaxed the perfect cell and twelve of the defect's structures in HSE06, on the same lattice. The perfect cell's atoms moved by up to 0.01 Å, which gained 0.02 eV, and the defect's structures were given the same moves beforehand. The valence-band top and the gap of 6.64 eV are HSE06's by our DFT code for the crystal's own cell, whose atoms were relaxed likewise, but on a k-mesh and with its symmetry kept. That hardly changed the gap.", "At each structure's end our DFT code searched for a lower electronic state, with the net spin free. The atoms were held in that search, so it can miss a state that is lower only once they have moved. For the states that count it found none more than 0.03 eV lower.", "With r²SCAN, VASP also relaxed the states that are stable or nearly so in a larger supercell, of 132 atoms whose images lie 12.8 Å apart, and corrected them likewise. That changed their energies by +0.67 eV at +6, 0.00 eV at +5, −0.01 eV at +4, −0.15 eV at +3, −0.16 eV at +2, −0.08 eV at +1, −0.05 eV at 0, 0.00 eV at −1, +0.12 eV at −2, +0.12 eV at −3 and +0.33 eV at −4. HSE06 wasn't run in that cell, and its energies at those charges are given the same changes. A still larger cell might move a level by up to as much again, either way. Any other charge takes the change of the nearest one that was repeated without a trapped carrier. Where its own hole is spread and not trapped, that state takes the change of the one without it.", "As the Fermi level rises through the gap, the defect's charge goes from +6 to +2, then 0, then −1, then −2, then −3. (+6/+2) lies 1.45 eV above the valence-band top and 5.19 eV below the conduction-band bottom. It takes more than one electron at once (negative U), and there the charge +5 lies 0.93 eV higher, +4 lies 0.07 eV higher and +3 lies 0.73 eV higher. (+2/0) lies 2.01 eV above the valence-band top and 4.63 eV below the conduction-band bottom. It takes more than one electron at once (negative U), and there the charge +1 lies 0.67 eV higher. (0/−1) lies 6.05 eV above the valence-band top and 0.59 eV below the conduction-band bottom. (−1/−2) lies 6.18 eV above the valence-band top and 0.46 eV below the conduction-band bottom. (−2/−3) lies 6.45 eV above the valence-band top and 0.19 eV below the conduction-band bottom.", "Counting from the valence-band top, the study from r²SCAN's energies, in the same gap, has (+6/+4) at 1.31 eV; (+4/+2) at 1.32 eV; (+2/0) at 1.86 eV; (0/−1) at 6.00 eV; (−1/−2) at 6.13 eV; (−2/−3) at 6.41 eV; (−3/−4) at 6.64 eV.", "At a charge of 0, it has 4 Y at 2.50 to 2.61 Å, 3 F at 2.79 to 2.82 Å and 3 O at 2.96 to 3.00 Å, where O had 4 Y at 2.26 Å, 3 F at 2.72 Å and 3 O at 2.78 Å, and lies 0.3 Å off the site. At a charge of −1, with one unpaired electron and 66% of the atoms' spin on six Y, it has 4 Y at 2.51 to 2.64 Å, 3 F at 2.78 to 2.84 Å and 3 O at 2.95 to 3.04 Å, where O had 4 Y at 2.26 Å, 3 F at 2.72 Å and 3 O at 2.78 Å, and lies 0.3 Å off the site. At a charge of +2, it has 1 O at 1.68 Å and 3 F at 2.76 to 2.83 Å, where O had 4 Y at 2.26 Å and 3 F at 2.72 Å (of which 4 Y are now 2.57 to 2.76 Å away), and one O atom has moved 1.2 Å towards the defect's site. At a charge of −2, it has 4 Y at 2.51 to 2.65 Å, 3 F at 2.79 to 2.85 Å and 3 O at 2.92 to 3.05 Å, where O had 4 Y at 2.26 Å, 3 F at 2.72 Å and 3 O at 2.78 Å, and lies 0.3 Å off the site. At a charge of −3, with one unpaired electron and 59% of the atoms' spin on five Y, it has 4 Y at 2.53 to 2.66 Å, 3 F at 2.78 to 2.86 Å and 3 O at 2.95 to 3.03 Å, where O had 4 Y at 2.26 Å, 3 F at 2.72 Å and 3 O at 2.78 Å, and lies 0.4 Å off the site.", "The defect's own relaxation in HSE06 gained 0.03 eV at +6, 0.03 eV at +5, 0.03 eV at +4, 0.03 eV at +3, 0.02 eV at +2, 0.02 eV at +1, 0.00 eV at 0, 0.01 eV at −1, 0.01 eV at −2, 0.01 eV at −3 and 0.01 eV at −4.", "At a charge of −1 the defect can capture a hole from the valence-band top, which frees 6.05 eV. The atoms then move, by 2.2 amu^½ Å in mass-weighted distance, and give 1.08 eV to phonons, so the emission peaks at 4.97 eV. Of that relaxation, 0.28 eV is the correction for the cell's size, mostly for the ions' polarisation beyond it. The motion and its forces are only those within the cell. By the forces that set off that motion, the phonons' mean energy is 59 meV, and so the Huang–Rhys factor is 18. That makes the band 0.59 eV wide at half its height in the cold, and 0.66 eV at 300 K. The two states' parabolas cross 5.7 eV up, which is the classical barrier to capture without light. Any error in HSE06's gap passes into these energies. Stiff modes rule the phonons' mean energy, so the Huang–Rhys factor is a lower bound. This hybrid's light, as it's calculated here, wasn't checked against measurement.", "That near the conduction-band bottom, and at so high a charge, (−2/−3) may not lie in the gap at all, given the error of the correction for the cell's size. At a charge of +6 the correction for the cell's size is 4.6 eV. It takes the charge as a point, and hasn't been tested here at so high a charge, so what rests on that state is less sure than usual.", "The charge −1 is stable by only 0.06 eV, which is within this method's error, so it may not be stable at all. In the study in r²SCAN, the last electron at a charge of −1, −2 and −3 is bound hardly more deeply, if at all, than one that traps itself in the perfect crystal, which gains perhaps 0.66 eV with its self-interaction avoided. So it may belong or pass to the host, and those charges may not be stable. HSE06 often makes so wide a gap too narrow, by a few tenths of an eV or, in the widest, by over 2 eV, so levels may lie further from one edge or both than is given, and one just inside the true gap may be missed."], "on DD-RSH-CAM": ["Our DFT code then relaxed the perfect cell and twelve of the defect's structures in DD-RSH-CAM, on the same lattice. The perfect cell's atoms moved by up to 0.01 Å, which gained 0.02 eV, and the defect's structures were given the same moves beforehand. The valence-band top and the gap of 8.52 eV are DD-RSH-CAM's by our DFT code for the crystal's own cell, whose atoms were relaxed likewise, but on a k-mesh and with its symmetry kept. That hardly changed the gap. DD-RSH-CAM's share of exact exchange falls from 100% at short range to 31% at long range, which is the inverse of the crystal's electronic permittivity, and is half way between at 0.3 Å.", "At each structure's end our DFT code searched for a lower electronic state, with the net spin free. The atoms were held in that search, so it can miss a state that is lower only once they have moved. For the states that count it found none more than 0.03 eV lower.", "With r²SCAN, VASP also relaxed the states that are stable or nearly so in a larger supercell, of 132 atoms whose images lie 12.8 Å apart, and corrected them likewise. That changed their energies by +0.67 eV at +6, 0.00 eV at +5, −0.01 eV at +4, −0.15 eV at +3, −0.16 eV at +2, −0.08 eV at +1, −0.05 eV at 0, 0.00 eV at −1, +0.12 eV at −2, +0.12 eV at −3 and +0.33 eV at −4. DD-RSH-CAM wasn't run in that cell, and its energies at those charges are given the same changes. A still larger cell might move a level by up to as much again, either way. Any other charge takes the change of the nearest one that was repeated without a trapped carrier. Where its own hole is spread and not trapped, that state takes the change of the one without it.", "As the Fermi level rises through the gap, the defect's charge goes from +6 to +2, then 0, then −1, then −2, then −3, then −4. (+6/+2) lies 2.72 eV above the valence-band top and 5.80 eV below the conduction-band bottom. It takes more than one electron at once (negative U), and there the charge +5 lies 1.13 eV higher, +4 lies 0.22 eV higher and +3 lies 0.94 eV higher. (+2/0) lies 3.24 eV above the valence-band top and 5.28 eV below the conduction-band bottom. It takes more than one electron at once (negative U), and there the charge +1 lies 0.72 eV higher. (0/−1) lies 7.32 eV above the valence-band top and 1.21 eV below the conduction-band bottom. (−1/−2) lies 7.47 eV above the valence-band top and 1.05 eV below the conduction-band bottom. (−2/−3) lies 7.72 eV above the valence-band top and 0.80 eV below the conduction-band bottom. (−3/−4) lies 7.96 eV above the valence-band top and 0.57 eV below the conduction-band bottom.", "Counting from the valence-band top, the study from r²SCAN's energies, in HSE06's gap of 6.6 eV, has (+6/+4) at 1.31 eV; (+4/+2) at 1.32 eV; (+2/0) at 1.86 eV; (0/−1) at 6.00 eV; (−1/−2) at 6.13 eV; (−2/−3) at 6.41 eV; (−3/−4) at 6.64 eV. That puts (+6/+4) 5.33 eV, (+4/+2) 5.32 eV, (+2/0) 4.78 eV, (0/−1) 0.64 eV, (−1/−2) 0.50 eV, (−2/−3) 0.23 eV and (−3/−4) 0.00 eV below HSE06's conduction-band bottom.", "At a charge of 0, it has 4 Y at 2.51 to 2.63 Å, 3 F at 2.81 to 2.84 Å and 3 O at 2.97 to 3.02 Å, where O had 4 Y at 2.26 Å, 3 F at 2.72 Å and 3 O at 2.77 Å, and lies 0.3 Å off the site. At a charge of −1, with one unpaired electron and 67% of the atoms' spin on six Y, it has 4 Y at 2.51 to 2.65 Å, 3 F at 2.81 to 2.87 Å and 3 O at 2.96 to 3.05 Å, where O had 4 Y at 2.26 Å, 3 F at 2.72 Å and 3 O at 2.77 Å, and lies 0.3 Å off the site. At a charge of +2, it has 1 O at 1.65 Å and 3 F at 2.78 to 2.86 Å, where O had 4 Y at 2.26 Å and 3 F at 2.72 Å (of which 4 Y are now 2.59 to 2.78 Å away), and one O atom has moved 1.3 Å towards the defect's site. At a charge of −2, it has 4 Y at 2.53 to 2.67 Å, 3 F at 2.81 to 2.87 Å and 3 O at 2.93 to 3.07 Å, where O had 4 Y at 2.26 Å, 3 F at 2.72 Å and 3 O at 2.77 Å, and lies 0.4 Å off the site. At a charge of −3, with one unpaired electron and 59% of the atoms' spin on five Y, it has 4 Y at 2.54 to 2.69 Å, 3 F at 2.81 to 2.88 Å and 3 O at 2.96 to 3.04 Å, where O had 4 Y at 2.26 Å, 3 F at 2.72 Å and 3 O at 2.77 Å, and lies 0.4 Å off the site.", "At a charge of +4 it can rearrange, but the best such structure that was found misses being stable by 0.22 eV where it comes nearest: it has 2 O at 1.58 Å and 3 F at 2.76 to 2.87 Å, where O had 4 Y at 2.26 Å and 3 F at 2.72 Å (of which 4 Y are now 2.51 to 2.92 Å away), and lies 0.6 Å off the site, and one O atom has moved 1.0 Å towards the defect's site.", "The defect's own relaxation in DD-RSH-CAM gained 0.11 eV at +6, 0.11 eV at +5, 0.10 eV at +4, 0.09 eV at +3, 0.06 eV at +2, 0.08 eV at +1, 0.02 eV at 0, 0.04 eV at −1, 0.05 eV at −2, 0.04 eV at −3 and 0.05 eV at −4.", "At a charge of −1 the defect can capture a hole from the valence-band top, which frees 7.32 eV. The atoms then move, by 2.4 amu^½ Å in mass-weighted distance, and give 1.22 eV to phonons, so the emission peaks at 6.10 eV. Of that relaxation, 0.28 eV is the correction for the cell's size, mostly for the ions' polarisation beyond it. The motion and its forces are only those within the cell. By the forces that set off that motion, the phonons' mean energy is 60 meV, and so the Huang–Rhys factor is 20. That makes the band 0.64 eV wide at half its height in the cold, and 0.70 eV at 300 K. The two states' parabolas cross 7.6 eV up, which is the classical barrier to capture without light. Any error in DD-RSH-CAM's gap passes into these energies. Stiff modes rule the phonons' mean energy, so the Huang–Rhys factor is a lower bound. This hybrid's light, as it's calculated here, wasn't checked against measurement.", "At a charge of +6 the correction for the cell's size is 4.6 eV. It takes the charge as a point, and hasn't been tested here at so high a charge, so what rests on that state is less sure than usual.", "The charge −1 is stable by only 0.07 eV, which is within this method's error, so it may not be stable at all. In the study in r²SCAN, the last electron at a charge of −1, −2, −3 and −4 is bound hardly more deeply, if at all, than one that traps itself in the perfect crystal, which gains perhaps 0.66 eV with its self-interaction avoided. So it may belong or pass to the host, and those charges may not be stable. In our tests on oxides of Zn, Cd or main-group metals, DD-RSH-CAM's gap was usually wider than the measured one, in nine of them by 0.7 eV on average. So this gap may be too wide, and levels may lie nearer one edge or both than is given."]}, "run_times": ["HSE06 single point, with a search for lower states, in our DFT code, 2 runs (66 atoms): 251 to 325 s each on 8 vCPUs (AMD EPYC, Intel Xeon).", "HSE06 relaxation, with a search for lower states, in our DFT code, 13 runs (66 atoms): 174 to 1,639 s each on 8 vCPUs (AMD EPYC, Intel Xeon).", "HSE06 band edges of the host in our DFT code (6 atoms): 12 s on 16 vCPUs (AMD EPYC).", "HSE06 relaxation of the host's own cell in our DFT code (6 atoms): 43 s on 8 vCPUs (AMD EPYC).", "HSE06 band edges of the host in our DFT code (6 atoms): 22 s on 8 vCPUs (AMD EPYC).", "DD-RSH-CAM single point, with a search for lower states, in our DFT code, 2 runs (66 atoms): 263 to 415 s each on 8 vCPUs (AMD EPYC, Intel Xeon).", "DD-RSH-CAM relaxation, with a search for lower states, in our DFT code, 13 runs (66 atoms): 368 to 3,670 s each on 8 vCPUs (AMD EPYC, Intel Xeon).", "DD-RSH-CAM band edges of the host in our DFT code (6 atoms): 27 s on 16 vCPUs (AMD EPYC).", "DD-RSH-CAM relaxation of the host's own cell in our DFT code (6 atoms): 59 s on 8 vCPUs (AMD EPYC).", "DD-RSH-CAM band edges of the host in our DFT code (6 atoms): 104 s on 8 vCPUs (Intel Xeon).", "HSE06 single point of a reference in our DFT code, 2 runs (2 to 32 atoms): 10 to 114 s each on 8 vCPUs (AMD EPYC).", "r²SCAN single point, with a search for lower states, in our DFT code, 9 runs (66 atoms): 31 to 214 s each on 8 vCPUs (AMD EPYC, Intel Xeon).", "r²SCAN single point of a reference in our DFT code, 2 runs (2 to 32 atoms): 12 to 18 s each on 8 vCPUs (AMD EPYC, Intel Xeon).", "G₀W₀ of the host in our DFT code (6 atoms): 42 s on 16 vCPUs (AMD EPYC).", "G₀W₀ of a doped supercell in our DFT code, 5 runs (66 atoms): 48 to 65 s each on 16 vCPUs (AMD EPYC)."]}